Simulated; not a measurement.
{"formula": "LiAg2PaS4", "space_group": "P2/m", "property": "band gap", "method": {"name": "HSE06, without phonons or spin–orbit coupling, but for the values that name the coupling", "program": "dft", "known_error": "In our three tests on gaps that end in an empty f level, HSE06 without spin–orbit coupling lay 0 to 1.1 eV above the measured optical gap."}, "notes": ["The change that spin–orbit coupling makes to the gap is from HSE06 made self-consistent with it.", "Coordinates of k are in the reciprocal axes of the conventional cell.", "The remaining notes are on the crystal's structure and ground state.", "Few compounds of Pa have been made, so a missing competing phase is likelier than usual."], "values": {"band_gap_eV": 1.55, "gap_type": "indirect, but nearly direct", "valence_top_at": "zone-boundary point k = (0.5, 0.5, −0.5)", "conduction_bottom_at": "zone-boundary point k = (0, 0.5, 0.5)", "least_direct_gap_eV": 1.57, "least_direct_gap_at": "zone-boundary point k = (0.5, 0.5, −0.5)", "band_gap_with_spin_orbit_eV": 1.38, "gap_type_with_spin_orbit": "direct, or nearly so", "least_direct_gap_with_spin_orbit_eV": 1.38}, "structure": {"cell": {"a": 6.327, "b": 4.078, "c": 6.548, "beta": 106.85}, "sites": [["Li", "1a", 0, 0, 0], ["Ag", "1e", 0.5, 0.5, 0], ["Ag", "1g", 0.5, 0, 0.5], ["Pa", "1f", 0, 0.5, 0.5], ["S", "2m", 0.2266, 0, 0.7367], ["S", "2n", 0.2404, 0.5, 0.2432]], "relaxed_in": "r²SCAN", "starting_structure": "a calculated one from the Alexandria database"}, "ground_state": {"method": "r²SCAN", "program": "dft", "energy_above_hull_meV_per_atom": 22, "band_gap_eV": 0.75, "band_gap_with_spin_orbit_eV": 0.54, "magnetic_order": "none"}, "notes_on_the_results": {"notes": ["The coupling changes the ground state's gap by at most a third, and on average narrows its direct gaps by under a third of the least one, so the bands are taken not to be inverted by it."]}, "run_times": {"this_property": ["HSE06 single point with band energies, 2 runs (8 atoms, bands at 6 k-points): 1.8 min (80 k-points) and 2.2 min (96 k-points) on 16 vCPUs (Intel Xeon).", "HSE06+SOC single point with band energies (8 atoms, 80 k-points, bands at 1 k-point): 11 min on 16 vCPUs (Intel Xeon).", "Together these used 4.0 vCPU-hours."]}}